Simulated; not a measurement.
{"formula": "CoU2F10·8H2O", "space_group": "P2_1/c", "property": "band gap", "method": {"name": "HSE06, without phonons or spin–orbit coupling", "program": "dft", "known_error": "We have no test on such magnets, and in our tests on four magnetic dioxides of actinides HSE06 missed the measured gap by 0.3 eV on average."}, "notes": ["Excitations within a partly filled d shell can absorb light far below this gap.", "Spin–orbit coupling, which is left out, splits a partly filled f shell, and may change this gap markedly.", "Coordinates of k are in the reciprocal axes of the conventional cell.", "The remaining notes are on the crystal's structure and ground state.", "A partly filled 5f shell has several states in r²SCAN, and a calculation can end in one that is up to 0.1 eV per atom above the lowest, with another gap and another ranking of the magnetic orders.", "The ground state's moments on uranium are the spins alone, without the orbital moments that spin–orbit coupling brings. The real moments on uranium, and their order, may be quite different, or they may vanish.", "r²SCAN puts the filled 5f levels of uranium too high and the empty ones too low, so the real gap may be much wider than r²SCAN's, as it was by 1.5 to 2 eV in our tests of three dioxides.", "r²SCAN+U+rVV10 can choose the wrong magnetic order, or give one to a crystal that really has none."], "caution": "The crystal's structure or ground state is in some doubt; see the notes after the results.", "values": {"band_gap_eV": 3.52, "gap_type": "direct", "valence_top_at": "Γ", "conduction_bottom_at": "Γ", "least_direct_gap_eV": 3.52, "band_gap_with_spin_orbit_eV": null, "sizes_of_the_largest_moments_within_atomic_spheres_μB": {"Co": 2.66, "U": 1.68}}, "structure": {"cell": {"a": 10.943, "b": 6.993, "c": 8.783, "beta": 94.53}, "sites": [["Co", "2a", 0, 0, 0], ["U", "4e", 0.4532, 0.1554, 0.8234], ["O", "4e", 0.0258, 0.2193, 0.4304], ["O", "4e", 0.1054, 0.6212, 0.3317], ["O", "4e", 0.165, 0.0221, 0.1333], ["O", "4e", 0.2125, 0.5668, 0.9602], ["H", "4e", 0.0225, 0.6746, 0.1617], ["H", "4e", 0.0975, 0.1364, 0.4465], ["H", "4e", 0.1464, 0.7382, 0.3759], ["H", "4e", 0.1691, 0.5271, 0.3129], ["H", "4e", 0.1866, 0.1417, 0.1864], ["H", "4e", 0.2402, -0.0175, 0.0899], ["H", "4e", 0.2582, 0.5929, 0.0576], ["H", "4e", 0.2772, 0.5368, 0.8936], ["F", "4e", 0.2521, 0.1666, 0.7864], ["F", "4e", 0.3847, 0.5651, 0.4979], ["F", "4e", 0.3848, 0.64, 0.2028], ["F", "4e", 0.3969, 0.0232, 0.2875], ["F", "4e", 0.4307, 0.2067, 0.5624]], "relaxed_in": "r²SCAN+U+rVV10 (U = 2.3 eV on Co)", "starting_structure": "a measured one from the Crystallography Open Database"}, "ground_state": {"method": "r²SCAN+U+rVV10", "program": "dft", "energy_above_hull_meV_per_atom": 0, "band_gap_eV": 1.08, "band_gap_with_spin_orbit_eV": 0.88, "magnetic_order": "ferrimagnetic", "kind_of_order_is_decided_in_this_method": false}, "notes_on_the_results": {"notes": ["Both edges belong to the minority spin.", "The valence bands are as high at the zone-boundary point k = (0, 0.5, 0), to within 0.01 eV.", "HSE06 with spin–orbit coupling isn't set up here for magnets. The change that the coupling makes in r²SCAN+U+rVV10 would leave a gap of 3.32 eV, but what it does to this partly filled shell there needn't hold in HSE06.", "The remaining notes are on the crystal's structure and ground state.", "The magnetic order is undecided, since the lowest states are too close to rank with confidence.", "An earlier run with moments ended about 22 meV per atom below the ground state that is given, in a state of the electrons that the final runs didn't find again. So the crystal's energy is probably too high by about that, and the differences between its magnetic orders are in doubt.", "The ground state's band edges weren't searched for again with spin–orbit coupling, so its gap with that may be too wide."]}, "run_times": {"this_property": ["HSE06 single point with band energies, 2 runs (74 atoms, 12 k-points, bands at 7 k-points, spin-polarised): 20 to 21 min each on 32 vCPUs (AMD EPYC).", "PBEsol+U single point, 2 runs (74 atoms, 9 k-points, spin-polarised): 59 s to 3.5 min each on 16 vCPUs (AMD EPYC).", "PBEsol+U search for the lowest filling of the orbitals (74 atoms, 9 k-points, spin-polarised, light settings): 3.0 min on 16 vCPUs (AMD EPYC).", "Together these used 24 vCPU-hours."]}}